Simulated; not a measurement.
{"subject": "A step of wet etching: the Si–O bond of Si(OH)₂F–OSiH₃, attacked in water by water, with 6 further water molecules", "context": "The cluster is a free molecule that stands for one site of SiO₂, with no lattice to hold it. The etchant is met in rinses and every aqueous bath. Clusters and etchants are crossed systematically, so this needn't be a workable etch, and one step's rate isn't a film's etch rate.", "cluster_smiles": "O[Si:1](O)(F)[O:2][SiH3]", "etchant_smiles": "[OH2:3]", "numbered_atoms": "1 is the centre, 2 leaves it, and 3 or an atom like it attacks. Protons on N, O, S and halogens are free to move, so the names are of the starting forms.", "total_charge": 0, "method": {"search": "A learned potential (OrbMol-v2), with a correction for the solvent that we fitted to DFT, searched at random for the complexes, intermediates and saddles, with protons passing directly or by way of the other molecules. It kept only paths on which the named etchant breaks the named bond, though a water may bind the centre too, and which leave the cluster's other bonds whole. So an attack by another of the molecules, on another bond or on a capping group may be faster. Most of that search ran on a quicker network that we taught to copy the potential, which then refined the lowest. All structures are closed shells, so no path by way of radicals, or of the solid's own electrons and holes, was searched.", "structures_and_vibrations": "B3LYP-D4 in PySCF, in a C-PCM continuum of water with SMD's radii (but at least 2 Å for metals), then converged the lowest candidates, followed each saddle downhill to both its ends by relaxations in short steps, and gave the vibrations, by differences of its forces. Its basis is def2-SVP on H to F, and def2-TZVP on heavier atoms without the main groups' f functions, with diffuse functions on N, chalcogens and halogens. Every structure, vibration and energy here is from DFT or beyond. ", "energies": "Final energies are single points by PySCF, in the def2-TZVPD basis with density fitting, in SMD's continuum of water at 25 °C, with SMD18's radii for Br and I and at least 2 Å for each metal. Elements past Kr have def2's scalar-relativistic core potentials, and there is no other relativity, no spin–orbit coupling and no counterpoise correction. The second continuum is C-PCM, with 1.2 times the van der Waals radii (1.32 Å for H, and at least 2.4 Å for metals) and no surface tensions. The values in a vacuum are on the same structures. There most ions with two or more negative charges don't bind their last electrons, which only the basis holds in. CCSD(T) is a composite estimate of its basis limit in a vacuum, with ωB97M-V's solvation energy added: Hartree–Fock in quadruple zeta, MP2's correlation extrapolated from triple and quadruple zeta (both by PySCF), and Psi4's DLPNO-CCSD(T) less its local MP2 in triple zeta, with its normal cut-offs, but for a tight one on pairs and looser ones on triples. The bases are jun-cc-pV(n+d)Z for H, B to F and Al to Cl, cc-pwCVnZ for the d block, and aug-cc-pwCVnZ less its highest diffuse shell for the heavier p block, with core potentials from Cu on. The d block's outer cores and the heavier p block's d shells are correlated, and other cores are frozen. On 14 small reactions of ours, the local approximation was 0.014 eV (0.6% of their mean size) from canonical CCSD(T) on average, and at most 0.04 eV (3%), and bound every complex a little too weakly.", "charges_and_bond_orders": "Charges, Wiberg's bond orders (both in intrinsic atomic orbitals) and frontier levels are ωB97M-V's in SMD. Atoms are numbered by their lines in that point's own structure, and angles are in degrees.", "free_energies": "A free energy adds to each method's energy the zero-point and thermal terms of a rigid rotor and harmonic oscillator, with Grimme's free-rotor entropy for soft modes, at 1 mol/L. Each state is the lowest arrangement that was found for it, with no symmetry number or entropy of conformers, so values are for one bond. Changes of conformer and of hydrogen bonds, the moves of protons away from an intermediate's centre or within the reactants' and products' complexes, and a metal's uptake of water are all taken to be fast.", "barriers_and_rates": "The barrier is the largest rise in free energy along the path, from the separate reactants, their complex, or any intermediate that is reached before that rise's top. B3LYP-D4, with estimated thermal terms, judges which minima off the path are so reached. But where such a minimum seemed deep enough to raise the barrier, and its way in lay within about 30 kJ/mol of that top, ωB97M-V at 25 °C settles it for all methods. Every method's barrier is along the path that is lowest by ωB97M-V, which needn't be its own lowest. Rates are Eyring's, with no tunnelling or recrossing. The continuum is that of pure water at 25 °C at every temperature, which is a rough stand-in for a hot or concentrated bath, and its own entropy is counted in the energy. Bringing molecules together costs a gas's entropy here, so a barrier from the separate reactants probably grows too fast with temperature, by roughly 15 kJ/mol in 100 K, and these rates give no reliable activation energy."}, "known_errors": "These calculations missed their check against measurements, in every method. On 31 measured rates of molecules in water, ωB97M-V's barriers are 13 kJ/mol (17%) off on average, which is over a hundredfold in rate. It orders 49 of 53 clearly different pairs of molecules' rates rightly, but its differences are about as far off as the measured ones are large. Against 19 etch rates of Si, Ge and their compounds, each taken as one site's barrier, it's 27 kJ/mol (30%) off, and orders only 16 of 21 clear pairs rightly, so it doesn't predict selectivities. Its 22 activation energies are 30 kJ/mol (51%) too low on average. No molecule tested an oxidation, fluoride's attack on Si, or any bond of Si or Ge but Si–O, and nothing tested HfO₂, ZrO₂, a low-k film or any III–V compound but AlN. For Si–O bonds, ωB97M-V's barriers are 13 kJ/mol (19%) too high on average for four methylsiloxanes with H₃O⁺ and OH⁻, but 30 (30%) too low against six etch rates of silica. In our own tests, three new searches in place of the one, with an earlier and less thorough way of following them up, moved 102 barriers by 4 kJ/mol (6%) on average, 13 of them by over 10, and by at most 26. Converging and vibrating the structures again in a triple-zeta basis on every atom moved 21 smaller cases' barriers by 1.2 kJ/mol (1.4%) on average, and by at most 4. The forces leave out the grid's response. Adding it, on a finer grid, moved 34 structures' free energies by 0.3 kJ/mol on average (0.4% of a typical barrier), and by at most 3.", "separate_reactants": {"about": "The zero of every level is the cluster alone at 1 mol/L, and the etchant together with its waters at 7.9 mol/L, which is pure water's 55.3 shared among such clusters, each in the continuum.", "cluster": {"centre": "Si2", "centre's_charge": 2.03, "centre's_neighbours": [{"atoms": "Si2–O5", "group": "O(Si), which leaves", "length_ang": 1.601, "bond_order": 0.75, "charge": -1.02, "hydrogen_bonds_accepted": 0}, {"atoms": "Si2–O1", "group": "OH", "length_ang": 1.622, "bond_order": 0.77, "charge": -0.91, "hydrogen_bonds_accepted": 0, "angle_from_the_leaving_atom": 113}, {"atoms": "Si2–O3", "group": "OH", "length_ang": 1.62, "bond_order": 0.77, "charge": -0.91, "hydrogen_bonds_accepted": 0, "angle_from_the_leaving_atom": 109}, {"atoms": "Si2–F4", "group": "F", "length_ang": 1.611, "bond_order": 0.62, "charge": -0.59, "hydrogen_bonds_accepted": 0, "angle_from_the_leaving_atom": 107}], "highest_filled_eV": -11.373, "lowest_empty_eV": 0.613, "imaginary_modes_counted_as_real_per_cm": ["38i"]}, "etchant_with_its_waters": {"molecules": "7 H₂O", "highest_filled_eV": -11.264}}, "mechanism": "associative: the centre takes a new group, and the bond breaks afterwards", "lowest_path_found": [{"point": "the reactants' complex", "molecules": "Si₂H₅O₃F + 7 H₂O", "free_energy_at_25_C_kJ_per_mol": {"ωB97M-V": 11.4, "PBE0-D3(BJ)": 2.8, "r²SCAN-D4": 1.4, "LC-ωPBE-D3(BJ)": 11.7, "ωB97M-V in C-PCM": 12.2}, "energy_without_thermal_terms_by_ωB97M-V_kJ_per_mol": -54.1, "centre": "Si2", "centre's_charge": 2.0, "centre's_neighbours": [{"atoms": "Si2–O5", "group": "O(Si), which leaves", "length_ang": 1.612, "bond_order": 0.74, "charge": -1.02, "hydrogen_bonds_accepted": 0}, {"atoms": "Si2–O1", "group": "OH", "length_ang": 1.621, "bond_order": 0.77, "charge": -0.92, "hydrogen_bonds_accepted": 1, "angle_from_the_leaving_atom": 111}, {"atoms": "Si2–O3", "group": "OH", "length_ang": 1.62, "bond_order": 0.77, "charge": -0.92, "hydrogen_bonds_accepted": 1, "angle_from_the_leaving_atom": 112}, {"atoms": "Si2–F4", "group": "F", "length_ang": 1.607, "bond_order": 0.62, "charge": -0.59, "hydrogen_bonds_accepted": 0, "angle_from_the_leaving_atom": 108}]}, {"point": "saddle 1", "what": "Between the two ends of its descents, Si2–O13 forms.", "unstable_mode_per_cm": "126i", "that_mode_mostly_changes": ["Si2–O13"], "free_energy_at_25_C_kJ_per_mol": {"ωB97M-V": 36.7, "PBE0-D3(BJ)": 39.3, "r²SCAN-D4": 33.6, "LC-ωPBE-D3(BJ)": 39.6, "ωB97M-V in C-PCM": 40.5}, "energy_without_thermal_terms_by_ωB97M-V_kJ_per_mol": -30.8, "centre": "Si2", "centre's_charge": 1.94, "centre's_neighbours": [{"atoms": "Si2–O5", "group": "O(Si), which leaves", "length_ang": 1.629, "bond_order": 0.72, "charge": -1.02, "hydrogen_bonds_accepted": 0}, {"atoms": "Si2–O1", "group": "OH", "length_ang": 1.654, "bond_order": 0.72, "charge": -0.88, "hydrogen_bonds_accepted": 1, "angle_from_the_leaving_atom": 119}, {"atoms": "Si2–O3", "group": "OH", "length_ang": 1.638, "bond_order": 0.75, "charge": -0.89, "hydrogen_bonds_accepted": 1, "angle_from_the_leaving_atom": 118}, {"atoms": "Si2–F4", "group": "F", "length_ang": 1.65, "bond_order": 0.55, "charge": -0.62, "hydrogen_bonds_accepted": 0, "angle_from_the_leaving_atom": 98}, {"atoms": "Si2–O13", "group": "OH₂", "length_ang": 2.22, "bond_order": 0.24, "charge": -0.75, "hydrogen_bonds_accepted": 0, "angle_from_the_leaving_atom": 83}]}, {"point": "intermediate 1", "what": "an adduct", "molecules": "Si₂H₇O₄F + 6 H₂O", "free_energy_at_25_C_kJ_per_mol": {"ωB97M-V": 30.9, "PBE0-D3(BJ)": 30.7, "r²SCAN-D4": 24.1, "LC-ωPBE-D3(BJ)": 30.5, "ωB97M-V in C-PCM": 35.6}, "energy_without_thermal_terms_by_ωB97M-V_kJ_per_mol": -38.4, "centre": "Si2", "centre's_charge": 1.92, "centre's_neighbours": [{"atoms": "Si2–O5", "group": "O(Si), which leaves", "length_ang": 1.652, "bond_order": 0.69, "charge": -1.02, "hydrogen_bonds_accepted": 0}, {"atoms": "Si2–O1", "group": "OH", "length_ang": 1.671, "bond_order": 0.71, "charge": -0.88, "hydrogen_bonds_accepted": 1, "angle_from_the_leaving_atom": 122}, {"atoms": "Si2–O3", "group": "OH", "length_ang": 1.686, "bond_order": 0.66, "charge": -0.86, "hydrogen_bonds_accepted": 2, "angle_from_the_leaving_atom": 117}, {"atoms": "Si2–F4", "group": "F", "length_ang": 1.716, "bond_order": 0.5, "charge": -0.64, "hydrogen_bonds_accepted": 0, "angle_from_the_leaving_atom": 93}, {"atoms": "Si2–O12", "group": "OH₂", "length_ang": 1.837, "bond_order": 0.44, "charge": -0.73, "hydrogen_bonds_accepted": 0, "angle_from_the_leaving_atom": 88}]}, {"point": "saddle 2", "what": "Between the two ends of its descents, H22 moves from O12 to O8.", "unstable_mode_per_cm": "506i", "that_mode_mostly_changes": ["O8–H22", "O12–H22"], "free_energy_at_25_C_kJ_per_mol": {"ωB97M-V": 39.1, "PBE0-D3(BJ)": 34.1, "r²SCAN-D4": 27.1, "LC-ωPBE-D3(BJ)": 35.4, "ωB97M-V in C-PCM": 44.7}, "energy_without_thermal_terms_by_ωB97M-V_kJ_per_mol": -22.6, "note": "By ωB97M-V, with the thermal terms, it lies under a neighbouring minimum, and so is no barrier from that side.", "centre": "Si2", "centre's_charge": 1.92, "centre's_neighbours": [{"atoms": "Si2–O5", "group": "O(Si), which leaves", "length_ang": 1.657, "bond_order": 0.69, "charge": -1.02, "hydrogen_bonds_accepted": 0}, {"atoms": "Si2–O1", "group": "OH", "length_ang": 1.678, "bond_order": 0.7, "charge": -0.89, "hydrogen_bonds_accepted": 1, "angle_from_the_leaving_atom": 120}, {"atoms": "Si2–O3", "group": "OH", "length_ang": 1.69, "bond_order": 0.65, "charge": -0.85, "hydrogen_bonds_accepted": 2, "angle_from_the_leaving_atom": 117}, {"atoms": "Si2–F4", "group": "F", "length_ang": 1.709, "bond_order": 0.51, "charge": -0.65, "hydrogen_bonds_accepted": 0, "angle_from_the_leaving_atom": 92}, {"atoms": "Si2–O12", "group": "OH₂", "length_ang": 1.822, "bond_order": 0.46, "charge": -0.77, "hydrogen_bonds_accepted": 0, "angle_from_the_leaving_atom": 93}], "other_changing_bonds": [{"atoms": "O8–H22", "length_ang": 1.224, "bond_order": 0.4}, {"atoms": "O12–H22", "length_ang": 1.186, "bond_order": 0.43}]}, {"point": "intermediate 2", "what": "an adduct", "molecules": "Si₂H₆O₄F⁻ + H₃O⁺ + 5 H₂O", "free_energy_at_25_C_kJ_per_mol": {"ωB97M-V": 46.7, "PBE0-D3(BJ)": 42.3, "r²SCAN-D4": 32.3, "LC-ωPBE-D3(BJ)": 45.9, "ωB97M-V in C-PCM": 54.8}, "energy_without_thermal_terms_by_ωB97M-V_kJ_per_mol": -32.3, "centre": "Si2", "centre's_charge": 1.9, "centre's_neighbours": [{"atoms": "Si2–O5", "group": "O(Si), which leaves", "length_ang": 1.777, "bond_order": 0.51, "charge": -1.02, "hydrogen_bonds_accepted": 1}, {"atoms": "Si2–O1", "group": "OH", "length_ang": 1.695, "bond_order": 0.66, "charge": -0.88, "hydrogen_bonds_accepted": 1, "angle_from_the_leaving_atom": 91}, {"atoms": "Si2–O3", "group": "OH", "length_ang": 1.68, "bond_order": 0.7, "charge": -0.91, "hydrogen_bonds_accepted": 0, "angle_from_the_leaving_atom": 90}, {"atoms": "Si2–F4", "group": "F", "length_ang": 1.722, "bond_order": 0.48, "charge": -0.66, "hydrogen_bonds_accepted": 0, "angle_from_the_leaving_atom": 178}, {"atoms": "Si2–O8", "group": "OH", "length_ang": 1.682, "bond_order": 0.68, "charge": -0.89, "hydrogen_bonds_accepted": 1, "angle_from_the_leaving_atom": 93}]}, {"point": "saddle 3", "what": "Between the two ends of its descents, H30 moves from O12 to O5.", "unstable_mode_per_cm": "443i", "that_mode_mostly_changes": ["O12–H30", "O5–H30"], "free_energy_at_25_C_kJ_per_mol": {"ωB97M-V": 46.5, "PBE0-D3(BJ)": 41.8, "r²SCAN-D4": 35.8, "LC-ωPBE-D3(BJ)": 43.3, "ωB97M-V in C-PCM": 49.1}, "energy_without_thermal_terms_by_ωB97M-V_kJ_per_mol": -17.4, "note": "By ωB97M-V, with the thermal terms, it lies under a neighbouring minimum, and so is no barrier from that side.", "centre": "Si2", "centre's_charge": 1.91, "centre's_neighbours": [{"atoms": "Si2–O5", "group": "OH(Si), which leaves", "length_ang": 1.866, "bond_order": 0.41, "charge": -0.9, "hydrogen_bonds_accepted": 0}, {"atoms": "Si2–O1", "group": "OH", "length_ang": 1.667, "bond_order": 0.7, "charge": -0.9, "hydrogen_bonds_accepted": 0, "angle_from_the_leaving_atom": 86}, {"atoms": "Si2–O3", "group": "OH", "length_ang": 1.684, "bond_order": 0.67, "charge": -0.89, "hydrogen_bonds_accepted": 1, "angle_from_the_leaving_atom": 87}, {"atoms": "Si2–F4", "group": "F", "length_ang": 1.709, "bond_order": 0.51, "charge": -0.65, "hydrogen_bonds_accepted": 0, "angle_from_the_leaving_atom": 177}, {"atoms": "Si2–O8", "group": "OH", "length_ang": 1.66, "bond_order": 0.71, "charge": -0.91, "hydrogen_bonds_accepted": 1, "angle_from_the_leaving_atom": 91}], "other_changing_bonds": [{"atoms": "O5–H30", "length_ang": 1.163, "bond_order": 0.46}, {"atoms": "O12–H30", "length_ang": 1.26, "bond_order": 0.37}]}, {"point": "intermediate 3", "what": "an adduct", "molecules": "Si₂H₇O₄F + 6 H₂O", "free_energy_at_25_C_kJ_per_mol": {"ωB97M-V": 48.0, "PBE0-D3(BJ)": 46.1, "r²SCAN-D4": 41.6, "LC-ωPBE-D3(BJ)": 46.9, "ωB97M-V in C-PCM": 48.6}, "energy_without_thermal_terms_by_ωB97M-V_kJ_per_mol": -20.9, "centre": "Si2", "centre's_charge": 1.92, "centre's_neighbours": [{"atoms": "Si2–O5", "group": "OH(Si), which leaves", "length_ang": 1.917, "bond_order": 0.37, "charge": -0.86, "hydrogen_bonds_accepted": 0}, {"atoms": "Si2–O1", "group": "OH", "length_ang": 1.662, "bond_order": 0.71, "charge": -0.9, "hydrogen_bonds_accepted": 0, "angle_from_the_leaving_atom": 84}, {"atoms": "Si2–O3", "group": "OH", "length_ang": 1.678, "bond_order": 0.68, "charge": -0.89, "hydrogen_bonds_accepted": 1, "angle_from_the_leaving_atom": 86}, {"atoms": "Si2–F4", "group": "F", "length_ang": 1.695, "bond_order": 0.52, "charge": -0.64, "hydrogen_bonds_accepted": 0, "angle_from_the_leaving_atom": 177}, {"atoms": "Si2–O8", "group": "OH", "length_ang": 1.652, "bond_order": 0.72, "charge": -0.91, "hydrogen_bonds_accepted": 1, "angle_from_the_leaving_atom": 90}]}, {"point": "saddle 4", "what": "Between the two ends of its descents, Si2–O5 breaks.", "unstable_mode_per_cm": "108i", "that_mode_mostly_changes": ["Si2–O5"], "free_energy_at_25_C_kJ_per_mol": {"ωB97M-V": 45.5, "PBE0-D3(BJ)": 48.2, "r²SCAN-D4": 42.2, "LC-ωPBE-D3(BJ)": 48.3, "ωB97M-V in C-PCM": 48.0}, "energy_without_thermal_terms_by_ωB97M-V_kJ_per_mol": -19.7, "note": "By ωB97M-V, with the thermal terms, it lies under a neighbouring minimum, and so is no barrier from that side.", "centre": "Si2", "centre's_charge": 1.94, "centre's_neighbours": [{"atoms": "Si2–O5", "group": "OH(Si), which leaves", "length_ang": 2.187, "bond_order": 0.23, "charge": -0.86, "hydrogen_bonds_accepted": 0}, {"atoms": "Si2–O1", "group": "OH", "length_ang": 1.64, "bond_order": 0.74, "charge": -0.9, "hydrogen_bonds_accepted": 1, "angle_from_the_leaving_atom": 86}, {"atoms": "Si2–O3", "group": "OH", "length_ang": 1.651, "bond_order": 0.72, "charge": -0.9, "hydrogen_bonds_accepted": 0, "angle_from_the_leaving_atom": 79}, {"atoms": "Si2–F4", "group": "F", "length_ang": 1.657, "bond_order": 0.55, "charge": -0.63, "hydrogen_bonds_accepted": 0, "angle_from_the_leaving_atom": 177}, {"atoms": "Si2–O8", "group": "OH", "length_ang": 1.641, "bond_order": 0.74, "charge": -0.9, "hydrogen_bonds_accepted": 1, "angle_from_the_leaving_atom": 86}]}, {"point": "the products' complex", "molecules": "SiH₃O₃F + SiH₄O + 6 H₂O", "free_energy_at_25_C_kJ_per_mol": {"ωB97M-V": 21.8, "PBE0-D3(BJ)": 13.5, "r²SCAN-D4": 11.2, "LC-ωPBE-D3(BJ)": 23.1, "ωB97M-V in C-PCM": 25.3}, "energy_without_thermal_terms_by_ωB97M-V_kJ_per_mol": -42.2, "centre": "Si2", "centre's_charge": 1.99, "centre's_neighbours": [{"atoms": "Si2–O5", "group": "OH(Si), which leaves", "length_ang": 3.584, "bond_order": 0, "charge": -0.89, "hydrogen_bonds_accepted": 1}, {"atoms": "Si2–O1", "group": "OH", "length_ang": 1.631, "bond_order": 0.75, "charge": -0.92, "hydrogen_bonds_accepted": 1}, {"atoms": "Si2–O3", "group": "OH", "length_ang": 1.614, "bond_order": 0.8, "charge": -0.94, "hydrogen_bonds_accepted": 0}, {"atoms": "Si2–F4", "group": "F", "length_ang": 1.61, "bond_order": 0.62, "charge": -0.59, "hydrogen_bonds_accepted": 0}, {"atoms": "Si2–O12", "group": "OH", "length_ang": 1.625, "bond_order": 0.77, "charge": -0.92, "hydrogen_bonds_accepted": 1}]}], "barrier": {"at_25_C_kJ_per_mol": {"ωB97M-V": 48.0, "PBE0-D3(BJ)": 48.2, "r²SCAN-D4": 42.2, "LC-ωPBE-D3(BJ)": 48.3, "ωB97M-V in C-PCM": 54.8}, "range_over_the_methods_kJ_per_mol": 12.6, "that_range_as_percent_of_ωB97M-V's_barrier": 26, "by_ωB97M-V_it_runs": "from the separate reactants to intermediate 3", "its_parts_by_ωB97M-V_kJ_per_mol": {"energy_in_a_vacuum": -22.7, "the_continuum": 1.8, "zero_point_energy": 13.7, "thermal_enthalpy": -5.1, "minus_T_times_entropy": 60.3}, "the_same_rise_by_the_structures'_B3LYP-D4_kJ_per_mol": 48.6}, "rates": [{"celsius": 25, "barrier_by_ωB97M-V_kJ_per_mol": 48.0, "log10_of_the_rate_per_second_in_pure_water": {"ωB97M-V": 4.4, "PBE0-D3(BJ)": 4.4, "r²SCAN-D4": 5.4, "LC-ωPBE-D3(BJ)": 4.3, "ωB97M-V in C-PCM": 3.2}}, {"celsius": 80, "barrier_by_ωB97M-V_kJ_per_mol": 59.0, "log10_of_the_rate_per_second_in_pure_water": {"ωB97M-V": 4.1, "PBE0-D3(BJ)": 4.2, "r²SCAN-D4": 5.1, "LC-ωPBE-D3(BJ)": 4.2, "ωB97M-V in C-PCM": 3.0}}, {"celsius": 160, "barrier_by_ωB97M-V_kJ_per_mol": 76.3, "log10_of_the_rate_per_second_in_pure_water": {"ωB97M-V": 3.8, "PBE0-D3(BJ)": 4.0, "r²SCAN-D4": 4.7, "LC-ωPBE-D3(BJ)": 3.9, "ωB97M-V in C-PCM": 2.8}}], "net_reaction": {"about": "That bond's reaction with the neutral reagent, between separate molecules in the continuum with no explicit water, each at 1 mol/L but for water, which is pure. Against eight measured equilibria, ωB97M-V's net reactions are 28 kJ/mol (109%) too favourable for the four in which HF replaces a borate's OH, and 6 (47%) off on average for the rest.", "smiles": "O + O[Si](O)(F)O[SiH3] >> O[SiH3] + O[Si](O)(O)F", "free_energy_at_25_C_kJ_per_mol": {"ωB97M-V": 3.5, "PBE0-D3(BJ)": 3.8, "r²SCAN-D4": 2.5, "LC-ωPBE-D3(BJ)": 5.3, "CCSD(T)": 6.0, "ωB97M-V in C-PCM": 4.3}, "energy_without_thermal_terms_by_ωB97M-V_kJ_per_mol": 18.3}, "other_saddles_or_held_points": {"about": "These are the structures' own B3LYP-D4 energies, with no thermal terms, above the reactants' complex. None is on the paths above.", "list": [{"between": ["the products' complex", "intermediate 2"], "is_a_saddle": true, "energy_kJ_per_mol": 69.8, "changing_bonds_ang": ["Si–O 2.46"]}]}, "starts_in_the_search": 10680, "series": ["Si–OSiH₃, with OH or F on the centre, in which what changes is the number of F groups on the centre", "Si(OH)₂F–OSiH₃ with each etchant"], "structures_ang": {"the separate cluster": ["O -0.941 -0.602 2.108", "Si -0.196 0.343 1.020", "O 1.367 0.497 1.417", "F -0.907 1.789 1.046", "O -0.298 -0.211 -0.478", "Si 0.208 -0.415 -2.037", "H -1.900 -0.738 2.070", "H 1.624 0.772 2.311", "H -0.472 0.583 -2.893", "H -0.159 -1.785 -2.459", "H 1.676 -0.231 -2.105"], "the reactants' complex": ["O -0.701 -0.993 1.888", "Si -1.763 -1.200 0.680", "O -1.085 -1.370 -0.782", "F -2.480 -2.611 0.960", "O -2.894 -0.053 0.701", "Si -3.506 1.424 0.295", "O 2.778 0.711 0.152", "O 0.552 2.216 0.272", "O 1.996 -1.665 1.360", "O 1.333 -2.665 -1.197", "O -0.198 0.760 -1.987", "O 2.297 -0.391 -2.392", "O -0.354 1.460 2.723", "H -0.596 -0.064 2.267", "H -0.771 -0.535 -1.269", "H -3.020 1.813 -1.049", "H -4.983 1.322 0.294", "H -3.067 2.422 1.297", "H 2.543 -0.104 0.660", "H 2.747 0.410 -0.782", "H 0.773 3.152 0.150", "H 1.423 1.728 0.261", "H 1.887 -2.154 0.516", "H 1.073 -1.465 1.626", "H 0.400 -2.369 -1.094", "H 1.294 -3.569 -1.544", "H -0.010 1.379 -1.245", "H 0.691 0.442 -2.268", "H 2.055 -1.304 -2.104", "H 2.835 -0.489 -3.192", "H -1.187 1.906 2.942", "H -0.062 1.856 1.862"], "saddle 1": ["O -0.464 -1.017 1.796", "Si -1.369 -0.794 0.429", "O -0.660 -0.837 -1.047", "F -1.899 -2.355 0.376", "O -2.818 -0.062 0.560", "Si -3.677 1.109 1.332", "O 3.560 -0.626 1.056", "O 2.096 1.456 0.182", "O 1.782 -2.682 1.225", "O 1.056 -2.981 -1.445", "O 0.838 1.115 -2.202", "O -1.294 2.744 -1.576", "O -0.594 1.278 0.614", "H -0.070 -0.227 2.193", "H -0.156 -0.077 -1.431", "H -5.094 0.679 1.364", "H -3.179 1.287 2.718", "H -3.570 2.392 0.599", "H 2.952 -1.410 1.109", "H 4.250 -0.883 0.425", "H 2.557 2.270 0.434", "H 2.664 0.702 0.502", "H 1.569 -2.891 0.284", "H 0.997 -2.182 1.534", "H 0.385 -2.261 -1.389", "H 0.549 -3.782 -1.646", "H 1.465 1.285 -1.456", "H 1.374 0.842 -2.961", "H -2.123 2.434 -1.973", "H -0.585 2.253 -2.047", "H -0.933 1.865 -0.110", "H 0.391 1.357 0.552"], "intermediate 1": ["O -0.848 2.417 0.746", "Si 0.360 1.266 0.847", "O 0.010 -0.313 1.324", "F 0.723 1.719 2.462", "O 1.899 1.561 0.325", "Si 3.337 1.948 1.029", "O -3.509 2.092 -0.005", "O 1.461 -0.986 -1.961", "O -2.471 0.020 -1.464", "O -0.495 -2.894 -2.312", "O -1.657 -2.120 0.070", "O -0.060 0.809 -0.882", "O 2.270 -1.898 0.533", "H -0.930 2.949 1.552", "H 0.028 -0.437 2.286", "H 3.696 0.970 2.084", "H 3.291 3.310 1.617", "H 4.365 1.914 -0.037", "H -4.010 1.868 0.794", "H -2.587 2.244 0.305", "H 1.889 -1.363 -1.156", "H 0.563 0.134 -1.329", "H -2.452 -0.795 -0.917", "H -3.012 0.672 -0.958", "H -0.960 -2.688 -1.467", "H -1.140 -2.697 -3.008", "H -2.077 -2.706 0.716", "H -1.055 -1.527 0.581", "H -1.011 0.528 -1.110", "H 0.790 -1.670 -2.207", "H 2.129 -2.850 0.641", "H 1.464 -1.478 0.901"], "saddle 2": ["O -1.070 2.272 0.744", "Si 0.349 1.512 1.217", "O 0.392 -0.071 1.808", "F 0.196 2.124 2.805", "O 1.804 2.275 1.004", "Si 2.938 2.346 -0.187", "O -3.004 0.451 -0.214", "O 1.303 -1.272 -1.306", "O 2.355 -1.907 1.065", "O -0.999 -2.521 -1.613", "O -1.673 -1.732 0.961", "O 0.387 0.789 -0.455", "O -2.249 -0.318 -2.730", "H -1.455 2.843 1.426", "H 0.386 -0.101 2.777", "H 3.484 1.002 -0.492", "H 4.034 3.210 0.313", "H 2.383 2.942 -1.428", "H -2.670 -0.350 0.248", "H -2.391 1.159 0.083", "H 1.764 -1.663 -0.513", "H 0.850 -0.220 -0.874", "H 1.686 -1.289 1.439", "H 2.129 -2.777 1.429", "H -1.290 -2.390 -0.682", "H -1.480 -1.813 -2.107", "H -1.998 -2.258 1.707", "H -0.911 -1.211 1.308", "H -0.108 1.252 -1.146", "H 0.484 -1.837 -1.467", "H -3.045 -0.469 -3.262", "H -2.579 0.023 -1.858"], "intermediate 2": ["O 1.942 -0.862 -0.938", "Si 1.732 0.745 -0.444", "O 3.035 1.696 0.021", "F 1.948 1.208 -2.087", "O 1.528 0.222 1.243", "Si 2.108 0.852 2.642", "O -0.448 -1.536 1.634", "O 0.184 1.400 -0.516", "O -1.814 0.882 1.423", "O -0.146 -1.719 -2.487", "O -1.372 0.774 -2.611", "O -1.694 -2.217 -0.533", "O -3.187 -0.151 -0.750", "H 1.947 -1.482 -0.194", "H 3.435 2.192 -0.708", "H 1.825 2.305 2.767", "H 3.568 0.634 2.803", "H 1.415 0.150 3.754", "H 0.357 -0.965 1.495", "H -0.213 -2.198 2.301", "H -0.763 1.119 -1.902", "H -0.387 1.275 0.270", "H -2.070 1.421 2.186", "H -1.481 0.034 1.786", "H 0.681 -1.442 -2.016", "H -0.561 -0.868 -2.760", "H -1.429 1.467 -3.286", "H -2.863 0.334 0.045", "H -2.368 -1.435 -0.615", "H -1.043 -2.084 -1.336", "H -1.164 -2.022 0.314", "H -2.703 0.270 -1.500"], "saddle 3": ["O -1.551 2.287 2.183", "Si -1.184 1.760 0.645", "O -2.371 1.085 -0.341", "F -1.439 3.306 -0.037", "O -0.994 0.075 1.425", "Si -1.185 -0.316 3.044", "O 0.676 0.916 -2.553", "O 0.385 1.727 0.105", "O -1.576 -0.755 -2.201", "O 2.801 -0.774 -2.581", "O 2.177 -1.985 -0.273", "O -0.471 -1.809 -0.005", "O 2.342 0.263 1.286", "H -1.753 3.230 2.258", "H -2.808 1.754 -0.890", "H -0.207 0.398 3.890", "H -2.568 -0.067 3.504", "H -0.907 -1.772 3.108", "H 0.616 1.267 -1.634", "H -0.101 0.322 -2.620", "H 2.726 -1.316 -3.381", "H 1.022 1.125 0.566", "H -2.277 -1.144 -2.746", "H -2.014 -0.109 -1.595", "H 2.033 -0.143 -2.620", "H 0.516 -1.914 -0.118", "H 2.461 -1.631 -1.162", "H 2.639 -2.827 -0.145", "H -0.844 -1.590 -0.900", "H -0.724 -0.815 0.727", "H 2.228 0.064 2.228", "H 2.349 -0.613 0.833"], "intermediate 3": ["O -1.545 2.288 2.182", "Si -1.191 1.796 0.635", "O -2.374 1.096 -0.328", "F -1.438 3.331 -0.039", "O -1.010 0.072 1.454", "Si -1.219 -0.303 3.086", "O 0.680 0.908 -2.559", "O 0.373 1.721 0.108", "O -1.569 -0.745 -2.210", "O 2.812 -0.775 -2.628", "O 2.242 -1.993 -0.300", "O -0.456 -1.882 0.002", "O 2.308 0.244 1.271", "H -1.750 3.228 2.286", "H -2.829 1.748 -0.882", "H -0.233 0.416 3.917", "H -2.603 -0.024 3.517", "H -0.958 -1.759 3.157", "H 0.625 1.262 -1.642", "H -0.099 0.315 -2.619", "H 2.719 -1.319 -3.425", "H 1.010 1.117 0.572", "H -2.271 -1.082 -2.787", "H -1.999 -0.110 -1.588", "H 2.040 -0.147 -2.650", "H 0.522 -1.973 -0.124", "H 2.509 -1.637 -1.192", "H 2.758 -2.801 -0.159", "H -0.825 -1.652 -0.884", "H -0.756 -0.742 0.822", "H 2.187 0.023 2.206", "H 2.341 -0.623 0.799"], "saddle 4": ["O 1.536 0.413 -1.131", "Si 0.767 1.734 -0.538", "O 1.573 2.727 0.506", "F 0.932 2.648 -1.910", "O 0.610 0.607 1.330", "Si 1.187 1.111 2.818", "O -0.944 -1.533 1.330", "O -0.874 1.750 -0.539", "O -2.546 0.699 1.302", "O -0.057 -1.112 -2.894", "O -2.216 0.624 -2.672", "O -0.150 -2.881 -0.865", "O 2.259 -1.888 0.093", "H 1.786 -0.348 -0.547", "H 1.918 3.549 0.126", "H 0.809 0.045 3.779", "H 0.557 2.383 3.228", "H 2.659 1.241 2.784", "H 0.066 -0.237 1.318", "H -0.839 -2.108 2.104", "H -1.769 1.120 -1.946", "H -1.412 1.375 0.205", "H -3.414 0.596 0.884", "H -2.166 -0.207 1.342", "H 0.583 -0.552 -2.403", "H -0.872 -0.558 -2.915", "H -2.300 1.259 -3.399", "H 2.228 -1.885 1.062", "H -0.436 -3.769 -1.128", "H -0.737 -2.094 0.538", "H -0.203 -2.307 -1.678", "H 1.465 -2.399 -0.184"], "the products' complex": ["O 1.836 -0.483 1.004", "Si 1.887 1.147 1.034", "O 1.215 1.813 2.342", "F 3.460 1.476 1.127", "O -0.630 -1.405 1.017", "Si -1.899 -1.467 2.079", "O 1.426 0.601 -2.625", "O -1.513 1.903 -0.430", "O -1.423 2.166 2.332", "O -1.295 0.052 -2.587", "O -0.488 -2.375 -1.443", "O 1.269 1.817 -0.312", "O 2.190 -1.809 -1.436", "H 0.921 -0.877 1.086", "H 0.226 1.966 2.371", "H -2.356 -2.869 2.262", "H -3.042 -0.654 1.597", "H -1.395 -0.929 3.361", "H 1.799 -0.272 -2.374", "H 0.459 0.425 -2.735", "H -1.848 2.721 -0.830", "H -0.532 1.998 -0.432", "H -1.614 2.099 1.366", "H -0.687 -1.820 0.110", "H -1.150 -0.840 -2.205", "H -1.489 0.631 -1.818", "H -1.671 3.071 2.577", "H 0.497 -2.341 -1.532", "H -0.752 -3.288 -1.629", "H 1.393 1.364 -1.208", "H 2.950 -2.402 -1.533", "H 2.253 -1.420 -0.535"]}, "run_times": ["search by a learned potential (OrbMol-v2) plus a model of solvation (32 atoms): 797 s on 32 vCPUs (Intel Xeon).", "convergence of saddles, with the descents to their ends, by B3LYP-D4 in C-PCM water, in PySCF, 5 runs (32 atoms): 604 to 1,122 s each on 16 vCPUs (AMD EPYC, Intel Xeon).", "relaxation of the lowest candidates by B3LYP-D4 in C-PCM water, in PySCF, 5 runs (32 atoms): 494 to 1,738 s each on 16 vCPUs (AMD EPYC, Intel Xeon).", "vibrations by B3LYP-D4 in C-PCM water, in PySCF, 9 runs (32 atoms): 746 to 1,239 s each on 32 vCPUs (AMD EPYC, Intel Xeon).", "def2-TZVPD single points in PySCF, in four functionals in SMD water, and in ωB97M-V also in C-PCM and a vacuum, 10 runs (32 atoms): 531 to 914 s each on 8 vCPUs (AMD EPYC, Intel Xeon).", "search by a learned potential (OrbMol-v2) plus a model of solvation, 2 runs (11 to 21 atoms): 97 to 900 s each on 16 vCPUs (AMD EPYC).", "relaxation of the lowest candidates by B3LYP-D4 in C-PCM water, in PySCF, 5 runs (3 to 21 atoms): 17 to 242 s each on 4 vCPUs (AMD EPYC).", "vibrations by B3LYP-D4 in C-PCM water, in PySCF, 4 runs (3 to 11 atoms): 7 to 245 s each on 4 vCPUs (AMD EPYC).", "vibrations by B3LYP-D4 in C-PCM water, in PySCF (21 atoms): 243 s on 16 vCPUs (AMD EPYC).", "search by a learned potential (OrbMol-v2) plus a model of solvation, 3 runs (3 to 8 atoms): 10 to 142 s each on 4 vCPUs (AMD EPYC).", "def2-TZVPD single points in PySCF, in four functionals in SMD water, and in ωB97M-V also in C-PCM and a vacuum, 5 runs (3 to 21 atoms): 18 to 243 s each on 4 vCPUs (AMD EPYC)."]}